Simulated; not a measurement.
{"formula": "Ca2Mg2As3", "space_group": "C2/m", "property": "large polarons", "method": {"name": "r²SCAN, by Fröhlich's model and Feynman's solution of it, from the band masses, the Born charges and the vibrations at Γ", "program": "dft", "known_error": "In our tests on six simple semiconductors and halides, the electrons' coupling lay within 20% of the value that follows from measurements in five (listed by Devreese, arXiv:cond-mat/0004497) and was half of it in CuCl (whose measured phonon we took from memory), and holes, edges of d or f bands and compounds of Pb, Bi or Po weren't tested."}, "notes": ["Spin–orbit coupling is left out. Where an edge is made of the levels of As, other than s levels, it can change that carrier's mass severalfold, and the other values change with the mass.", "Masses are in electron masses, at the polar phonons' energy from each band edge, and α is the Fröhlich coupling. The model leaves out short-range forces, which can trap a carrier whatever its α.", "Here k is in the reciprocal vectors of the cell that is given."], "caution": "Some of these results are doubtful; see the notes after them.", "structure": {"cell": {"a": 15.812, "b": 4.328, "c": 11.949, "beta": 125.87}, "sites": [["Ca", "4i", 0.1178, 0, 0.4683], ["Ca", "4i", 0.2314, 0, 0.8289], ["Mg", "4i", 0.0876, 0, 0.1591], ["Mg", "4i", 0.4527, 0, 0.1828], ["As", "4i", 0.1261, 0, 0.9732], ["As", "4i", 0.3456, 0, 0.6874], ["As", "4i", 0.4174, 0, 0.3791]], "relaxed_in": "r²SCAN", "starting_structure": "a calculated one from the Alexandria database"}, "values": {"electron_frohlich_coupling": 0.914, "electron_polaron_binding_meV": 26, "electron_polaron_mass_m_e": 0.6, "hole_frohlich_coupling": 0.993, "hole_polaron_binding_meV": 28, "hole_polaron_mass_m_e": 0.65, "mean_longitudinal_polar_phonon_meV": 28}, "ground_state": {"method": "r²SCAN", "program": "dft", "energy_above_hull_meV_per_atom": 45, "magnetic_order": "none"}, "notes_on_the_results": {"notes": ["ε∞ is 8.73 and ε₀ is 16.5, and 1/ε∞ − 1/ε₀, as a mean over directions, is 0.0538. The longitudinal polar modes that screen most lie between 19 and 38 meV.", "Electrons, at the zone-boundary point k = (1, 0, −0.5): the conductivity mass is 0.49, and α uses ⟨√m⟩² = 0.58. Summed over the polar modes, α is 0.91, and with a mean phonon of 29 meV the length √(ħ/2mω) is 15.1 Å. The polaron is bound by 26.4 meV, and its mass is 0.60. With the band's anisotropy, the coupling is taken to add to the polaron's mass as α = 1.12 would in a round band. By direction and band, the masses run from about 0.26 to 2.1 or more, so one mass stands for them only roughly.", "Holes, at the zone-boundary point k = (1, 0, 0): the conductivity mass is 0.50, and α uses ⟨√m⟩² = 0.69. Summed over the polar modes, α is 0.99, and with a mean phonon of 28 meV the length √(ħ/2mω) is 14.0 Å. The polaron is bound by 28.3 meV, and its mass is 0.65. With the band's anisotropy, the coupling is taken to add to the polaron's mass as α = 1.43 would in a round band. By direction and band, the masses run from about 0.21 to 3.4 or more, so one mass stands for them only roughly.", "With so narrow a calculated gap, ε∞ and a light band's mass can be far off, and the polarons' values with them.", "The remaining notes are on the crystal's structure and ground state.", "At its size, the gap in r²SCAN is typically 20 to 40% too narrow, by our tests, and can be under half the real one."]}, "run_times": {"this_property": ["r²SCAN DFPT Γ-point phonons, permittivity and Born charges with their ground state (14 atoms, 81 k-points, 375-point k-mesh for the density and further k-points of its own for the field's response): 5.1 min on 16 vCPUs (Intel Xeon).", "r²SCAN single point with band energies, 3 runs (14 atoms, 81 k-points): from 8 s (bands at 20 k-points) to 22 s (bands at 105 k-points) on 16 vCPUs (Intel Xeon), summing to 46 s.", "r²SCAN single point with band energies, 2 runs (14 atoms, 81 k-points): 20 s (bands at 1 k-point) and 22 s (bands at 10 k-points) on 4 vCPUs (Intel Xeon).", "Together these used 96 vCPU-minutes."]}}